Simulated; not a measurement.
{"formula": "SmPuN2Br", "space_group": "P2_1/m", "property": "magnetic ground state among collinear orders", "method": {"name": "r²SCAN", "program": "Our DFT code, and our DFT code for spin–orbit coupling", "known_error": "On compounds of Ce, Yb and the actinides in our tests, it told rightly whether a magnet has a net moment or is an antiferromagnet in 29 of 41, and gave moments to 30 of 43 that have no magnetic order."}, "notes": ["The moments are spins alone, and a site's is that within a sphere whose radius is about 0.4 of its atom's shortest bond.", "A label such as N1 counts that element's sites, in the structure's order.", "The values with spin–orbit coupling rest on a further run, with no atom moved and the spins started along c. All the others leave it out. A small change in an actinide's spin doesn't show that the coupling matters little.", "Sm is calculated as trivalent, with its 4f electrons held in the core, so their moment and levels are left out. Its PAW file is pslibrary's, regenerated with an added f projector that was set by agreement with VASP.", "Sm's empty 4f level may really lie below the conduction band, and narrow the gap.", "A partly filled 5f shell has several states in r²SCAN, and a calculation can end in one that is up to 0.1 eV per atom above the lowest, with another gap and another ranking of the magnetic orders.", "The moments on plutonium are the spins alone, without the orbital moment, which opposes the spin and is usually as large or larger. The real moments on plutonium, and their order, may be quite different, or they may vanish.", "r²SCAN puts the filled 5f levels of plutonium too high and the empty ones too low, so the real gap may be much wider than r²SCAN's, as it was by 1.5 to 2 eV in our tests of three dioxides."], "caution": "Some of these results are doubtful; see the notes after them.", "values": {"magnetic_order_without_4f_moments": "antiferromagnetic", "kind_of_order_is_decided_in_this_method": false, "net_moment_without_4f_moments_μB_per_formula_unit": 0.0, "site_moments_without_4f_moments_μB": {"Pu": [3.5, -3.5], "N1": [0.21, -0.21], "N2": [0.1, -0.1]}, "with_spin_orbit": {"sizes_of_spin_moments_without_4f_moments_μB": {"Pu": 3.32, "N": {"from": 0.08, "to": 0.17}}}, "without_it_on_the_same_k_points": {"sizes_of_spin_moments_without_4f_moments_μB": {"Pu": 3.49, "N": {"from": 0.09, "to": 0.2}}}, "list_of_orders": [{"order": "the ground state's order (spins opposed in none of the Pu–Pu pairs at 3.49 Å, none at 4.18 Å, all at 5.07 Å, none at 6.60 Å and all at 7.05 Å)", "energy_meV_per_magnetic_atom": -0.7}, {"order": "spins opposed in none of the Pu–Pu pairs at 3.49 Å, none at 4.18 Å, all at 5.07 Å, all at 6.60 Å and all at 7.05 Å", "energy_meV_per_magnetic_atom": -0.1}, {"order": "parallel spins", "energy_meV_per_magnetic_atom": 0}, {"order": "spins opposed in none of the Pu–Pu pairs at 3.49 Å, none at 4.18 Å, none at 5.07 Å, all at 6.60 Å and none at 7.05 Å", "energy_meV_per_magnetic_atom": 1.6}, {"order": "spins opposed in half of the Pu–Pu pairs at 3.49 Å, all at 4.18 Å, half at 5.07 Å, half at 6.60 Å and none at 7.05 Å", "energy_meV_per_magnetic_atom": 77}]}, "structure": {"cell": {"a": 7.048, "b": 4.176, "c": 7.798, "beta": 108.68}, "sites": [["Sm", "2e", 0.153, 0.25, 0.4189], ["Pu", "2e", 0.1549, 0.25, 0.9241], ["N", "2e", 0.9514, 0.25, 0.0913], ["N", "2e", 0.9984, 0.25, 0.6407], ["Br", "2e", 0.5289, 0.25, 0.283]], "relaxed_in": "r²SCAN", "starting_structure": "a calculated one from the Alexandria database"}, "ground_state": {"method": "r²SCAN", "program": "Our DFT code, and our DFT code for spin–orbit coupling", "energy_above_hull_meV_per_atom": 1}, "notes_on_the_results": {"notes": ["The earlier builds can't add it with PAW files that hold 4f electrons in the core. The runs started from the ground state's moments, but not from its filling of the f orbitals, and may have ended in another. The two runs' gaps are 0.61 eV with the coupling and 0.70 eV without it, and the gap that is given adds that change to the ground state's own. The run with the coupling was started afresh, and also from the state without it. The starts ended within 0.1 meV per atom of each other, and the first is given. The spins' common axis was held where it started, and another may be lower in energy.", "By their coarse meshes of k-points, the list's energies can be several meV off.", "The magnetic order is undecided, since the lowest states are too close to rank with confidence. One of them has a net moment of 4.0 μB per formula unit, and the values are for another. Spins are parallel out to 4.18 Å, and opposed in all of the Pu–Pu pairs at 5.07 Å and in none at 6.60 Å. The spins form alternating (102) layers, 2.9 Å apart. The pairs that N bridges at over 140° are Pu–N–Pu at 4.18 Å (142°), all parallel.", "This is the lowest state found from 11 collinear starts. The list's distances and energies, per Pu, are from rougher runs with fewer k-points, on the structure relaxed from parallel spins. With the full k-points, and relaxed only where that promised a gain, this state lies 0.7 meV per Pu below parallel spins. Relaxing this order promised next to no gain, so its structure is the one to which the parallel start relaxed. In the rougher runs, an opposed order at −0.1 meV per Pu has a gap in r²SCAN that is 0.08 eV wider than parallel spins'. The list leaves out further states, from +56 up."]}}